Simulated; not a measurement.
{"film": "TiSi", "face": "TiSi(210)", "precursor": "TiCpCl3", "co_reactants": ["SiH3CH3"], "abbreviations": {"CpH": "cyclopentadiene, C5H6", "Cp": "cyclopentadienyl, C5H5"}, "about": "A calculated cycle of thermal atomic layer deposition (ALD), in growth on one face of the film itself, so it says nothing of nucleation on another material. Its values are calculated, and use a measurement only where they say so. The precursor and the process may never have been tried, and volatility wasn't calculated. * marks an adsorbed species, (g) a gas and (s) a solid. Formulas show which atoms are joined, and no multiple bonds.", "caveat": "In rev-vdW-DF2's tests of this slab with Cl, CO and an adatom, a finer k-mesh than the energies' moved an energy of adsorption by up to 0.005 eV (0.3%), a wider cell (where the site was the same) by 0.006 eV (0.4%), and more held layers by 0.03 eV (1.6%), where the percentages are of those energies' mean size.", "series": ["Thermal ALD on TiSi(210) with SiH3CH3, in which the metal's precursor changes", "Thermal ALD on TiSi(210) from TiCpCl3, in which the co-reactant changes", "Thermal ALD from TiCpCl3 and SiH3CH3, in which the film or its face changes"], "conditions": "TiCpCl3 at 10 Pa for 2 s, then SiH3CH3 at 100 Pa for 10 s, each followed by 5 s in vacuum.", "method": {"slab": "The slab was cut from the crystal at rev-vdW-DF2's lattice (a = 6.520, b = 3.632, c = 4.994 Å), and is 8.2 Å thick, with its lowest 56% of atoms held and Si outermost. In rev-vdW-DF2 it had the lowest surface energy of 38 endings of 9 low-index faces that aren't polar, each in its smallest cell, at chemical potentials midway between those of the film's equilibria with its two neighbouring solids.", "dft": "Plane-wave PAW DFT in our DFT code. Each adsorbed fragment and each step was calculated alone on a slab about 11 to 14 Å wide. Learned potentials proposed poses and paths, and rev-vdW-DF2 gave the structures and the adsorbates' harmonic vibrations. r²SCAN+rVV10, optB88-vdW and RPBE are single points on those. optB88-vdW is close kin to rev-vdW-DF2, so their agreement shows little. RPBE has no dispersion, and can leave a molecule unbound on those structures, which acts as a false barrier to its landing, so its kinetics means little for bulky precursors.", "network": "The steps were listed by rule: the loss of each ligand, the scissions of small fragments, chosen transfers of H and of ligands, and the ways to volatile products. A step outside that list may be faster. A metal complex or silane that any of our cycles doses is taken only in the pose in which it lands, even where a step makes it on the face. Some have a form that is lower by 0.2 to about 2 eV, so such a step can be far too slow. A larger ligand breaks down only by the one or two routes that a rough search with the learned potential PET-MAD found easiest, and takes H in one order. That choice matters: for one Ru precursor, adding other cycles' carbon fragments cut the growth 7 to 600 times, and the precursor's own deposition thousands of times.", "rates": "Harmonic transition-state theory, on the adsorbates' own modes less a saddle's lowest, with those under 50 cm⁻¹ raised to that, and ideal gases with their full entropy. There's no tunnelling, and equivalent paths count once. Diffusion and a molecule's landing in its adsorbed state are assumed to have no barrier. An atom joins or leaves a solid, with no barrier, as a bare adatom. On a flat face a lone one usually lies well above the solid, so the last ligand may leave more easily at a real step or island. A metal atom can also do so with one of the face's O, as at a kink, and in a further run with one halogen. Either can give etching, which may or may not be real. Where DFT's layers of a compound film's own elements, or of Al or Zn, gather into islands, atoms also pass straight between those and the solids, which can speed etching as well as growth, though a step's values are a lone adatom's. Other atoms first have to leave theirs.", "simulation": "Our own mean-field rate equations, with 15 sites a nm² and nothing fitted to measurements, ran from the clean face for up to 100 cycles. Residues can go on building up for thousands, so even a growth that isn't marked as still changing may later fall, or stop. By-products never return, one with a metal, Si or B but no C or H leaves no faster than its vapour pressure in that functional allows (where it isn't also a reactant, and the calculated solids and 100 Pa of O2 can make it up; RPBE's is often many powers of ten above the others', and can give false etching), and the face keeps its structure. In a cycle, residues stay on top and block the face, and a solid that their chemical potentials favour is only noted. The precursor was also run by itself, on the steps that all its cycles on this face share, and once more with its metal's carbides, nitrides, oxides and phosphides free to grow and one atomic layer of the film within reach. Any carbon of its own can also become graphite, with no barrier, in a third such run, and in no other. In those three its own O, and its N except on a nitride, are crowded as its other fragments are. No other solid has a surface of its own, so the model can miss the growth of an oxide that ends a real window. The cycles ended sooner only where they repeated exactly, or were very slow to integrate. Any others are marked as still changing if their deposit varied by over 5% plus 0.005 atoms a nm² in the last 30, unless they swing. A swing's mean can depend on the time steps. The metal and each calculated compound of the film's two elements can grow, with no barrier to nucleation or to mixing, though a bare metal atom reaches a compound only through its pure solid, and one atomic layer of the earlier film can react in each cycle, or in the whole of a reactant's run by itself. Many windows rest on that depth. Si or B that nothing takes up stays adsorbed, so its dose limits itself by assumption. Bare foreign adatoms that are under 1e-20 a site name no solid, unless the face also holds islands of them, or bare carbon chains.", "crowding": "A fragment's binding weakens as in DFT's layers of it, or of one with the same two or more atoms other than H, and steeply beyond the densest, which a small cell can make too sharp for a large ligand. Any other, and NH3, is raised by the layer's spreading pressure times its van der Waals footprint, and if it's volatile by at most its binding. Any attraction in DFT's layers is left out, unless single atoms gather into islands. A gas with a calculated vapour pressure counts as volatile above 1e-4 Pa, a sharp switch that can itself start or stop the growth. Only this cycle's own layers lend their curves, so another cycle on this face may crowd the same fragment differently. A molecule that may lie on top of the layer takes almost no room, so one that evaporates slowly can pile up past a layer. A metal complex's saddle is raised as its reactants are, and any other by the mean of its two sides. There are no hydrogen bonds between unlike species, so NH3 and H2O are hindered too much. In 5678 of our rev-vdW-DF2 calculations of a fragment or a saddle in a layer of another, made after this rule was chosen, the mean rise was 0.52 eV, and 0.80 eV by this rule, whose mean error was 0.50 eV (77% of the rises' mean size). 40% of those layers were of O, CO, Cl or F, and 75% on pure metals. A full layer can jam, since a step's products need their whole size in it, which can give a false lack of growth. Growth can be very sensitive to those sizes: making one residue 7% smaller cut one cycle's a hundredfold, and giving fragments that differ only in H their own sizes, in place of one, moved some onsets by over 200 K, in several functionals alike. The model also assumes that H crowds only H, that bare metal atoms crowd only each other, that a co-reactant's own O, N, halogen, Si, B, Al or Zn species crowd only each other (but for O beside a halide or oxide precursor), and that all the rest crowd each other. In DFT's layers those groups do crowd each other. The assumption stands in for a real layer's defects and for reactions on top of it, so the groups' amounts can add up to more than a real face holds. One further run has a single group. Where a layer was calculated in two cells, and its lone fragment binds more strongly in the wider one than in the narrower, that gain is left out, as is any smaller repulsion."}, "checks_against_measurements": ["This model missed our pass mark against published processes (70% of each outcome right, and temperatures within 50 K, better than guessing their median and 75% in order). So did an earlier version, whose cases guided its changes. It ran at its own doses, on flat faces, and is fitted to no case, but wasn't built blind to any. Growth counted, self-limited or not, at any temperature that the paper tried, unless one foreign solid stayed favoured. The figures are rev-vdW-DF2's. Its new cases are too few for a pass. Of 6 processes that grew the metal, it grew it in 3, but all of those are just old cases with one more dose. In 6 that grew an oxide or a nitride, it grew no metal, but nothing else either. For 7 precursors, its temperatures of decomposition were a mean 219 K from the published ones (42% of the absolute temperature; +162 K with its sign), or 120 K (23%; +40 K) if their carbon can become graphite, against 85 K for guessing their median. Many of the published ones are only upper bounds, and one is disputed. On the old cases, which are no test of the changes, it grew the metal in 19 of the 24 that did (RPBE in 4, and rev-vdW-DF2 in 2 if every adsorbate crowds every other), and wrongly in 3 of the 11 that didn't. It was off by 78 K (16%; +58 K) in 18 lowest reported temperatures of growth, against 47 K for guessing, and by 267 K (50%; +255 K) in 8 of decomposition, or 126 K (24%; +37 K) with graphite, against 86 K. Temperatures outside 50 to 650 °C count as those ends, and without graphite 9 of the 15 precursors didn't decompose below 650 °C. Most of the processes that grew the metal burn the ligands of Ru, Rh or Ir, and none confirms the model's growth from a chloride, or of a silicide or an aluminide.", "The model also missed our pass mark on published processes for Co, Cu, Ni, Pt, W and four nitrides, with no silicide or aluminide among them. They were listed beforehand, but the model was then changed after runs on closely related cycles, and a few weren't calculated. In rev-vdW-DF2 it grew the metal in 13 of 15 that did (7 if every adsorbate crowds every other, and 4 in RPBE), though two of those were only a Cu precursor's own decomposition. The count stayed at 13 until more of nitrogen's steps were added, which made it 14, but that came after these results had been seen, so the gain is no test. It grew the metal in just 2 of 12 more that had been set aside as poorer tests. It grew a conducting nitride in 2 of 10 that did, and only from 450 °C. Of 28 that gave an oxide, another nitride or nothing, it wrongly grew the conductor in 11 (4 with that crowding), and nothing in 14. With O₂ or O₃ as the only co-reactant, all 12 processes of Co, Cu, Ni and W really gave oxides, but it gave the metal in 7. It was off by a mean 122 K (23% of the absolute temperature; +89 K with its sign) in 11 lowest reported temperatures of growth, most of all on the nitrides, against 79 K for guessing their median. In 11 temperatures of decomposition, many only bounds and none on Cu or Ni, it was off by 264 K (51%; +264 K), or 135 K (26%; +84 K) with graphite, against 66 K. Those figures count as 650 °C the 2 that didn't grow below that, and the 7 that didn't decompose (1 with graphite).", "Against the tabulated enthalpies of 26 whole reactions of 12 precursors (halides, carbonyls and RuO₄), for each molecule of precursor, the mean absolute error was 1.57 eV (47% of the mean size) in rev-vdW-DF2, 1.59 (47%) in r²SCAN+rVV10, 1.94 (57%) in optB88-vdW and 1.76 (52%) in RPBE. Every one was too far uphill in every method, so the methods' spread doesn't show this error. VASP repeated three of them in all but RPBE, and was a further 0.05 to 0.36 eV uphill (2% to 13% of the error). In rev-vdW-DF2, 93 differences between them of over 0.3 eV (5.1 on average) were 15% off, and 95% had the right sign. So rev-vdW-DF2 missed our pass mark (0.5 eV and 15%). For 3 that burn two precursors' ligands, the mean absolute error was 5.53 eV (8.9% of the mean size) in rev-vdW-DF2, 4.46 (7.1%) in r²SCAN+rVV10, 5.67 (9.1%) in optB88-vdW and 4.88 (7.8%) in RPBE. So rev-vdW-DF2 missed our pass mark (the same).", "Against 15 barriers of small molecules on Ru, Rh, Ir and NiAl, derived from measurements (three are those of functionals that match molecular beams, one of them RPBE), the mean absolute error was 0.41 eV (46% of the mean size) in rev-vdW-DF2, 0.50 (55%) in r²SCAN+rVV10, 0.35 (39%) in optB88-vdW and 0.16 (18%) in RPBE. On average rev-vdW-DF2 put the 7 from the gas 0.56 eV (77%) too low, the 5 splittings on the surface 0.29 eV (31%) too low and the 3 recombinations 0.28 eV (22%) too high. In rev-vdW-DF2, 29 differences between them of over 0.2 eV (0.87 on average) were 58% off, and 86% had the right sign. So rev-vdW-DF2 missed our pass mark (0.2 eV and 25%, with differences under 50% off and 85% right in sign). RPBE met it. Trends between faces are barely tested. No measured case had a halogen, a precursor or a large ligand, or was on Mo or a silicide.", "Against 9 binding energies of H, O and small molecules on Ru, Rh and Ir, derived from measurements, the mean absolute error was 0.33 eV (29% of the mean size) in rev-vdW-DF2, 0.49 (43%) in r²SCAN+rVV10, 0.33 (29%) in optB88-vdW and 0.29 (25%) in RPBE. In rev-vdW-DF2, all of them were too strong. RPBE's error is mostly that of NH₃ and two alkanes, which it binds too weakly or not at all. In rev-vdW-DF2, 7 differences between them of over 0.2 eV (0.61 on average) were 25% off, and 100% had the right sign. So rev-vdW-DF2 missed our pass mark (0.2 eV and 25%, with differences under 50% off and 85% right in sign). Trends between faces are barely tested. No measured case had a halogen, a precursor or a large ligand, or was on Mo or a compound."], "this_network": {"fragments": 81, "steps": {"with a saddle": 110, "with no saddle on their lowest proposed path": 2, "with an estimated top": 4, "dropped, since a fragment of theirs falls apart by itself": 1}, "layers": 14}, "how_steps_are_given": "Each functional's list is the reaction energy and the barrier (electronic, in eV), and log10 of the rate constant per second at 200, 300 and 400 °C. All are for the bare face, and count from reactants that lie apart, so crowding changes them. A rate is the constant times each reactant's coverage, and a landing's is for one site at its dose's pressure. The bonds and the prefactor are rev-vdW-DF2's, and the prefactor goes with the electronic barrier at 300 °C. The lists of fastest steps rank only scissions, chosen transfers and desorption, and not additions or most other reverse steps, which may be faster.", "cycle": {"simulation": "rev-vdW-DF2's at 550 °C", "outcome": "self-limited growth, off the film's composition, with solid C favoured", "its last cycle's balance for each Ti atom, to two figures, without traces but with side reactions, which an endless supply of gas can make huge": "1.1 TiCpCl3(g) + 3.5 SiH3CH3(g) → TiSi2(s) + 0.057 TiCl4(g) + 1.5 SiCl2(g) + 4.4 C2H2(g) + 8.6 H2(g) + 0.048 CH3(g)", "route": "One closed route along that cycle's net flows, for one unit of TiSi2. Others run beside it, so its net reaction needn't be the balance.", "net": {"reaction": "TiCpCl3(g) + 7/2 SiH3CH3(g) → TiSi2(s) + 3/2 SiCl2(g) + 17/4 C2H2(g) + 35/4 H2(g)", "electronic energy, and free energy at 200, 300 and 400 °C with each gas at 1 bar, in eV": {"rev-vdW-DF2": [14.77, 7.35, 6.07, 4.76], "r²SCAN+rVV10": [16.49, 9.07, 7.79, 6.48], "optB88-vdW": [15.01, 7.6, 6.31, 5.01], "RPBE": [14.36, 6.95, 5.66, 4.36]}, "agreement": "The functionals agree on the sign at 300 °C, where they differ by up to 2.13 eV, or 33% of its mean size.", "by_other_methods": {"about": "Enthalpy at 298 K, partly from measurement. The gases and the solid's free atoms are in each method, in Gaussians, with rev-vdW-DF2's vibrations. The atoms condense by their elements' measured enthalpies of sublimation (CRC Handbook, 2000), and a compound forms from its elements in rev-vdW-DF2. It has no spin–orbit coupling, whose lowering of a heavy atom would put deposition further downhill. No rate or simulation uses it. Against the tabulated enthalpies of 12 reductions of gaseous halides and oxides by H₂, the mean absolute error was 0.46 eV (20% of the mean size) in ωB97M-V, 0.55 (23%) in ωB97M(2) and 0.35 (15%) in CCSD(T). So ωB97M-V missed our pass mark (0.5 eV and 15%). On the 26 reactions by which the slabs' methods were checked, the mean absolute error was 0.72 eV (21% of the mean size) in ωB97M-V, 0.85 (25%) in ωB97M(2) and 0.32 (9.4%) in CCSD(T). On the 3 that burn ligands, the mean absolute error was 1.68 eV (2.7% of the mean size) in ωB97M-V, 1.68 (2.7%) in ωB97M(2) and 0.32 (2.1%) in CCSD(T) (on the 1 that gave a value). No scored case had Rh or Ir.", "enthalpy_at_25_°C_eV": {"CCSD(T)": 13.1, "ωB97M-V": 13.05, "ωB97M(2)": 13.5}}}, "doses": [{"dose": "TiCpCl3", "sum": "TiCpCl3(g) + 7/2 Si* → TiSi2(s) + 3/2 SiCl2(g) + 5/2 C2H2(g)", "steps": [{"step": "TiCpCl3(g) → TiCpCl3*", "rev-vdW-DF2": [-2.08, 0.0, 3.7, 3.7, 3.7], "r²SCAN+rVV10": [-2.08, 0.0, 3.7, 3.7, 3.7], "optB88-vdW": [-2.16, 0.0, 3.7, 3.7, 3.7], "RPBE": [-0.28, 0.0, 0.7, 0.4, 0.2]}, {"step": "TiCpCl3* → TiCpCl2* + Cl*", "rev-vdW-DF2": [-0.51, 0.13, 11.4, 11.6, 11.8], "r²SCAN+rVV10": [-0.51, 0.12, 11.5, 11.7, 11.8], "optB88-vdW": [-0.45, 0.12, 11.5, 11.7, 11.9], "RPBE": [-0.53, 0.03, 12.5, 12.5, 12.5], "bonds_at_the_saddle": "Ti–Cl 3.17 Å", "log10_prefactor": 12.7}, {"step": "TiCpCl2* → TiCpCl* + Cl*", "rev-vdW-DF2": [0.29, 0.46, 8.0, 8.9, 9.5], "r²SCAN+rVV10": [0.32, 0.43, 8.4, 9.2, 9.8], "optB88-vdW": [0.28, 0.46, 8.1, 8.9, 9.5], "RPBE": [0.08, 0.37, 9.1, 9.7, 10.2], "bonds_at_the_saddle": "Ti–Cl 3.73 Å", "log10_prefactor": 13.0}, {"step": "TiCpCl* → Ti(Cp)* + Cl*", "rev-vdW-DF2": [0.98, 1.02, 3.0, 4.9, 6.2], "r²SCAN+rVV10": [0.9, 0.9, 4.2, 6.0, 7.1], "optB88-vdW": [0.95, 0.95, 3.8, 5.6, 6.8], "RPBE": [0.79, 0.79, 5.5, 7.0, 8.1], "bonds_at_the_saddle": "Ti–Cl 3.59 Å", "log10_prefactor": 13.8}, {"step": "Ti(Cp)* → Ti(cyclo[CCHCHCHCH])* + H*", "rev-vdW-DF2": [0.2, 1.0, 3.3, 4.9, 6.0], "r²SCAN+rVV10": [0.4, 1.09, 2.4, 4.1, 5.4], "optB88-vdW": [0.31, 1.05, 2.7, 4.4, 5.6], "RPBE": [0.62, 1.11, 2.1, 3.9, 5.2], "bonds_at_the_saddle": "C–H 1.68 Å", "log10_prefactor": 13.7}, {"step": "Ti(cyclo[CCHCHCHCH])* → Ti* + cyclo[CCHCHCHCH]*", "rev-vdW-DF2": [1.26, 1.66, -5.1, -2.0, 0.2], "r²SCAN+rVV10": [1.23, 1.6, -4.5, -1.5, 0.6], "optB88-vdW": [1.22, 1.61, -4.6, -1.6, 0.5], "RPBE": [1.35, 1.77, -6.2, -2.9, -0.6], "bonds_at_the_saddle": "Ti–C 2.85 Å", "log10_prefactor": 12.6}, {"step": "cyclo[CCHCHCHCH]* → CHCHCHCHC*", "rev-vdW-DF2": [0.34, 1.72, -4.0, -0.9, 1.2], "r²SCAN+rVV10": [0.31, 1.78, -4.6, -1.4, 0.8], "optB88-vdW": [0.35, 1.73, -4.1, -1.0, 1.2], "RPBE": [0.53, 1.82, -5.0, -1.8, 0.5], "bonds_at_the_saddle": "C–C 2.02 Å", "log10_prefactor": 14.2}, {"step": "CHCHCHCHC* → CHCHCHC* + CH*", "rev-vdW-DF2": [0.0, 1.21, 1.0, 3.2, 4.7], "r²SCAN+rVV10": [-0.05, 1.23, 0.8, 3.0, 4.5], "optB88-vdW": [0.01, 1.23, 0.8, 2.9, 4.5], "RPBE": [0.06, 1.28, 0.2, 2.5, 4.1], "bonds_at_the_saddle": "C–C 2.21 Å", "log10_prefactor": 13.8}, {"step": "CHCHCHC* → CHCHC* + CH*", "rev-vdW-DF2": [0.58, 1.67, -3.8, -0.8, 1.3], "r²SCAN+rVV10": [0.54, 1.78, -5.0, -1.8, 0.5], "optB88-vdW": [0.54, 1.62, -3.3, -0.4, 1.7], "RPBE": [0.61, 1.73, -4.4, -1.3, 0.9], "bonds_at_the_saddle": "C–C 2.14 Å", "log10_prefactor": 13.9}, {"step": "CHCHC* → CHC* + CH*", "rev-vdW-DF2": [0.64, 1.4, -0.9, 1.6, 3.3], "r²SCAN+rVV10": [0.58, 1.43, -1.3, 1.3, 3.1], "optB88-vdW": [0.61, 1.38, -0.8, 1.7, 3.4], "RPBE": [0.66, 1.38, -0.8, 1.7, 3.4], "bonds_at_the_saddle": "C–C 2.10 Å", "log10_prefactor": 13.9}, {"step": "Cl* + Si* → SiCl*", "times": "3/2", "rev-vdW-DF2": [0.25, 0.37, 8.4, 9.1, 9.6], "r²SCAN+rVV10": [0.33, 0.5, 7.1, 8.0, 8.7], "optB88-vdW": [0.25, 0.39, 8.2, 9.0, 9.5], "RPBE": [0.32, 0.49, 7.2, 8.1, 8.7], "bonds_at_the_saddle": "Si–Cl 2.63 Å", "log10_prefactor": 12.4}, {"step": "SiCl* + Cl* → SiCl2*", "times": "3/2", "rev-vdW-DF2": [0.0, 0.14, 11.1, 11.4, 11.6], "r²SCAN+rVV10": [-0.02, 0.21, 10.4, 10.8, 11.1], "optB88-vdW": [0.06, 0.17, 10.8, 11.2, 11.4], "RPBE": [0.08, 0.26, 9.9, 10.4, 10.7], "bonds_at_the_saddle": "Cl–Si 2.88 Å", "log10_prefactor": 12.7}, {"step": "SiCl2* → SiCl2(g)", "times": "3/2", "rev-vdW-DF2": [2.48, 2.48, -8.4, -4.0, -1.0], "r²SCAN+rVV10": [2.62, 2.62, -10.0, -5.3, -2.1], "optB88-vdW": [2.42, 2.42, -7.8, -3.5, -0.5], "RPBE": [1.47, 1.47, 2.3, 4.8, 6.5], "log10_prefactor": 17.7}, {"step": "Ti* → Ti(s)", "reaction_energy_eV": {"rev-vdW-DF2": -1.12, "r²SCAN+rVV10": -0.99, "optB88-vdW": -1.12, "RPBE": -1.08}}, {"step": "1/2 Ti(s) + Si* → 1/2 TiSi2(s)", "times": "2", "reaction_energy_eV": {"rev-vdW-DF2": -1.04, "r²SCAN+rVV10": -1.15, "optB88-vdW": -0.98, "RPBE": -1.05}}, {"step": "CHC* → C2* + H*", "times": "3/2", "rev-vdW-DF2": [0.46, 1.13, 2.4, 4.3, 5.6], "r²SCAN+rVV10": [0.48, 1.2, 1.7, 3.7, 5.1], "optB88-vdW": [0.48, 1.19, 1.8, 3.8, 5.2], "RPBE": [0.57, 1.21, 1.5, 3.5, 5.0], "bonds_at_the_saddle": "C–H 1.52 Å", "log10_prefactor": 14.2}, {"step": "C2* → 2 C*", "times": "3/2", "note": "Its top isn't a converged saddle, but is held where a learned potential's was.", "rev-vdW-DF2": [0.84, 1.54, -2.5, 0.3, 2.2], "r²SCAN+rVV10": [1.05, 1.76, -4.9, -1.7, 0.6], "optB88-vdW": [0.7, 1.42, -1.2, 1.3, 3.1], "RPBE": [1.04, 1.62, -3.4, -0.4, 1.6], "log10_prefactor": 13.8}, {"step": "CH* + C* → CHC*", "times": "3", "rev-vdW-DF2": [-0.58, 0.5, 8.0, 8.8, 9.5], "r²SCAN+rVV10": [-0.63, 0.67, 6.1, 7.3, 8.2], "optB88-vdW": [-0.47, 0.52, 7.8, 8.7, 9.3], "RPBE": [-0.68, 0.53, 7.6, 8.5, 9.2], "bonds_at_the_saddle": "C–C 2.27 Å", "log10_prefactor": 13.2}, {"step": "CHC* + H* → C2H2*", "times": "5/2", "rev-vdW-DF2": [-0.61, 0.74, 5.6, 7.0, 7.9], "r²SCAN+rVV10": [-0.65, 0.8, 5.0, 6.4, 7.5], "optB88-vdW": [-0.61, 0.77, 5.3, 6.7, 7.7], "RPBE": [-0.71, 0.69, 6.2, 7.4, 8.3], "bonds_at_the_saddle": "C–H 1.56 Å", "log10_prefactor": 13.5}, {"step": "C2H2* → C2H2(g)", "times": "5/2", "rev-vdW-DF2": [2.58, 2.58, -9.7, -5.0, -1.7], "r²SCAN+rVV10": [2.73, 2.73, -11.3, -6.3, -2.9], "optB88-vdW": [2.46, 2.46, -8.4, -4.0, -0.8], "RPBE": [1.79, 1.79, -1.3, 1.9, 4.2], "log10_prefactor": 17.7}]}, {"dose": "SiH3CH3", "sum": "7/2 SiH3CH3(g) → 7/4 C2H2(g) + 35/4 H2(g) + 7/2 Si*", "steps": [{"step": "SiH3CH3(g) → SiH3CH3*", "times": "7/2", "rev-vdW-DF2": [-1.17, 0.0, 5.1, 5.0, 5.0], "r²SCAN+rVV10": [-1.23, 0.0, 5.1, 5.0, 5.0], "optB88-vdW": [-1.09, 0.0, 5.1, 5.0, 5.0], "RPBE": [-0.38, 0.0, 4.8, 4.3, 4.0]}, {"step": "SiH3CH3* → SiH2CH3* + H*", "times": "7/2", "rev-vdW-DF2": [-0.16, 0.26, 11.1, 11.5, 11.8], "r²SCAN+rVV10": [-0.18, 0.31, 10.6, 11.1, 11.4], "optB88-vdW": [-0.1, 0.28, 10.9, 11.3, 11.6], "RPBE": [-0.12, 0.3, 10.7, 11.2, 11.5], "bonds_at_the_saddle": "Si–H 2.15 Å", "log10_prefactor": 13.8}, {"step": "SiH2CH3* → SiHCH3* + H*", "times": "7/2", "rev-vdW-DF2": [0.13, 0.26, 11.1, 11.5, 11.8], "r²SCAN+rVV10": [0.16, 0.3, 10.6, 11.1, 11.4], "optB88-vdW": [0.15, 0.29, 10.7, 11.2, 11.5], "RPBE": [0.17, 0.28, 10.8, 11.3, 11.6], "bonds_at_the_saddle": "Si–H 2.00 Å", "log10_prefactor": 13.8}, {"step": "SiHCH3* → SiCH3* + H*", "times": "7/2", "rev-vdW-DF2": [0.36, 0.61, 7.9, 8.9, 9.6], "r²SCAN+rVV10": [0.44, 0.66, 7.4, 8.5, 9.3], "optB88-vdW": [0.4, 0.64, 7.6, 8.7, 9.4], "RPBE": [0.61, 0.64, 6.5, 7.6, 8.4], "bonds_at_the_saddle": "Si–H 2.11 Å", "log10_prefactor": 14.2}, {"step": "SiCH3* → CH3* + Si*", "times": "7/2", "rev-vdW-DF2": [0.26, 0.96, 3.7, 5.5, 6.7], "r²SCAN+rVV10": [0.27, 1.02, 3.1, 5.0, 6.3], "optB88-vdW": [0.32, 0.95, 3.9, 5.6, 6.8], "RPBE": [0.36, 0.92, 4.2, 5.9, 7.0], "bonds_at_the_saddle": "C–Si 2.72 Å", "log10_prefactor": 13.9}, {"step": "CH3* → CH2* + H*", "times": "7/2", "rev-vdW-DF2": [0.0, 0.87, 5.4, 6.8, 7.7], "r²SCAN+rVV10": [0.0, 0.96, 4.4, 6.0, 7.1], "optB88-vdW": [0.01, 0.91, 4.9, 6.4, 7.4], "RPBE": [0.13, 0.95, 4.5, 6.1, 7.1], "bonds_at_the_saddle": "C–H 1.71 Å", "log10_prefactor": 14.4}, {"step": "CH2* → CH* + H*", "times": "7/2", "rev-vdW-DF2": [0.31, 0.96, 4.2, 5.8, 6.9], "r²SCAN+rVV10": [0.3, 1.03, 3.4, 5.1, 6.4], "optB88-vdW": [0.31, 1.01, 3.7, 5.4, 6.6], "RPBE": [0.37, 0.99, 3.9, 5.5, 6.7], "bonds_at_the_saddle": "C–H 1.65 Å", "log10_prefactor": 14.2}, {"step": "2 H* → H2*", "times": "35/4", "rev-vdW-DF2": [0.11, 0.74, 6.3, 7.6, 8.5], "r²SCAN+rVV10": [0.14, 0.79, 5.8, 7.2, 8.2], "optB88-vdW": [0.07, 0.74, 6.3, 7.6, 8.6], "RPBE": [-0.01, 0.69, 6.8, 8.0, 8.9], "bonds_at_the_saddle": "H–H 1.36 Å", "log10_prefactor": 14.1}, {"step": "H2* → H2(g)", "times": "35/4", "rev-vdW-DF2": [0.38, 0.38, 11.3, 11.9, 12.2], "r²SCAN+rVV10": [0.42, 0.42, 10.9, 11.5, 12.0], "optB88-vdW": [0.36, 0.36, 11.6, 12.1, 12.4], "RPBE": [0.17, 0.17, 13.0, 13.1, 13.1], "log10_prefactor": 15.2}, {"step": "C2H2* → C2H2(g)", "times": "7/4", "values": "as above"}, {"step": "CHC* → C2* + H*", "times": "7/4", "values": "as above"}, {"step": "C2* → 2 C*", "times": "7/4", "values": "as above"}, {"step": "CH* + C* → CHC*", "times": "7/2", "values": "as above"}, {"step": "CHC* + H* → C2H2*", "times": "7/4", "values": "as above"}]}]}, "competing_reactions": {"fastest_steps_of_each_reactant_and_ligand": {"TiCpCl3*": [{"step": "TiCpCl3* → TiCpCl2* + Cl*", "values": "as above"}, {"step": "TiCpCl3* + SiH3* → TiCpCl2* + SiH3Cl*", "rev-vdW-DF2": [-0.3, 0.23, 9.9, 10.3, 10.6], "r²SCAN+rVV10": [-0.27, 0.25, 9.7, 10.1, 10.5], "optB88-vdW": [-0.18, 0.26, 9.6, 10.1, 10.4], "RPBE": [-0.24, 0.24, 9.9, 10.3, 10.6], "bonds_at_the_saddle": "Ti–Cl 3.62 Å, Cl–Si 2.77 Å", "log10_prefactor": 12.4}, {"step": "TiCpCl3* + Si* → TiCpCl2* + SiCl*", "note": "Its top is the highest of several saddles.", "rev-vdW-DF2": [-0.27, 0.59, 6.0, 7.1, 7.9], "r²SCAN+rVV10": [-0.18, 0.65, 5.4, 6.6, 7.5], "optB88-vdW": [-0.21, 0.63, 5.6, 6.8, 7.6], "RPBE": [-0.2, 0.55, 6.5, 7.5, 8.2], "bonds_at_the_saddle": "Ti–Cl 2.98 Å, Cl–Si 2.25 Å", "log10_prefactor": 12.3}, {"step": "TiCpCl3* → TiCpCl3(g)", "rev-vdW-DF2": [2.08, 2.08, -3.1, 0.6, 3.1], "r²SCAN+rVV10": [2.08, 2.08, -3.1, 0.5, 3.1], "optB88-vdW": [2.16, 2.16, -4.0, -0.1, 2.5], "RPBE": [0.28, 0.28, 13.0, 13.1, 13.1], "log10_prefactor": 18.9}], "SiH3CH3*": [{"step": "SiH3CH3* → SiH2CH3* + H*", "values": "as above"}, {"step": "SiH3CH3* → SiH3CH3(g)", "rev-vdW-DF2": [1.17, 1.17, 4.7, 6.8, 8.2], "r²SCAN+rVV10": [1.23, 1.23, 4.2, 6.3, 7.8], "optB88-vdW": [1.09, 1.09, 5.6, 7.5, 8.8], "RPBE": [0.38, 0.38, 13.0, 13.1, 13.1], "log10_prefactor": 17.1}, {"step": "SiH3CH3* → SiH3* + CH3*", "rev-vdW-DF2": [0.37, 1.14, 0.8, 2.8, 4.3], "r²SCAN+rVV10": [0.38, 1.21, 0.1, 2.3, 3.8], "optB88-vdW": [0.44, 1.2, 0.2, 2.4, 3.9], "RPBE": [0.62, 1.35, -1.4, 1.1, 2.8], "bonds_at_the_saddle": "C–Si 2.27 Å", "log10_prefactor": 12.9}], "(Cp)*": [{"step": "(Cp)* → cyclo[CCHCHCHCH]* + H*", "rev-vdW-DF2": [-0.05, 1.41, -0.4, 1.9, 3.5], "r²SCAN+rVV10": [-0.07, 1.51, -1.5, 1.0, 2.7], "optB88-vdW": [0.05, 1.56, -2.0, 0.5, 2.4], "RPBE": [0.29, 1.73, -3.8, -0.9, 1.1], "bonds_at_the_saddle": "C–H 1.61 Å", "log10_prefactor": 14.3}]}, "the_precursor_alone": {"about": "One dose and purge of the precursor on the clean face at 400 °C, in rev-vdW-DF2's simulation.", "gases_given_off_less_taken_up_per_nm2": {"TiCpCl3(g)": -3.3, "TiCl4(g)": 2.5, "H2(g)": 2.3, "C2H2(g)": 0.13, "HCl(g)": 0.028}, "left_on_each_nm2": {"CHCHCHC*": 3.2, "CHCHC*": 0.77, "C2*": 0.32, "Si*": 0.13, "Ti(cyclo[CCHCHCHCH])*": 0.11}, "one_of_its_routes": "TiSi(s) + TiCpCl3(g) → 1/4 Ti5Si4(s) + 3/4 TiCl4(g) + CHCHCHC* + 1/3 CHCHC* + 2/3 H2(g)", "steps": [{"step": "TiCpCl3(g) → TiCpCl3*", "values": "as above"}, {"step": "TiCpCl3* → TiCpCl2* + Cl*", "times": "1/4", "values": "as above"}, {"step": "TiCpCl3* → Ti(cyclo[CCHCHCHCH])Cl3* + H*", "times": "3/4", "rev-vdW-DF2": [-0.32, 1.13, 2.3, 4.2, 5.5], "r²SCAN+rVV10": [-0.22, 1.12, 2.5, 4.3, 5.6], "optB88-vdW": [-0.17, 1.18, 1.8, 3.7, 5.1], "RPBE": [0.26, 1.19, 1.7, 3.6, 5.0], "bonds_at_the_saddle": "C–H 1.63 Å", "log10_prefactor": 14.1}, {"step": "Ti(cyclo[CCHCHCHCH])Cl3* → TiCl3* + cyclo[CCHCHCHCH]*", "times": "3/4", "rev-vdW-DF2": [-0.08, 0.18, 10.9, 11.3, 11.5], "r²SCAN+rVV10": [-0.13, 0.18, 11.0, 11.4, 11.6], "optB88-vdW": [-0.07, 0.15, 11.3, 11.6, 11.8], "RPBE": [-0.3, 0.02, 12.7, 12.7, 12.8], "bonds_at_the_saddle": "Ti–C 3.80 Å", "log10_prefactor": 12.9}, {"step": "TiCpCl2* → TiCpCl* + Cl*", "times": "1/4", "values": "as above"}, {"step": "TiCpCl* → Ti(Cp)* + Cl*", "times": "1/4", "values": "as above"}, {"step": "Ti(Cp)* → Ti(cyclo[CCHCHCHCH])* + H*", "times": "1/4", "values": "as above"}, {"step": "Ti(cyclo[CCHCHCHCH])* → Ti* + cyclo[CCHCHCHCH]*", "times": "1/4", "values": "as above"}, {"step": "cyclo[CCHCHCHCH]* → CHCHCHCHC*", "values": "as above"}, {"step": "CHCHCHCHC* → CHCHCHC* + CH*", "values": "as above"}, {"step": "TiCl3* + Cl* → TiCl4*", "times": "3/4", "rev-vdW-DF2": [0.14, 0.43, 7.5, 8.3, 8.9], "r²SCAN+rVV10": [0.16, 0.44, 7.4, 8.2, 8.8], "optB88-vdW": [0.16, 0.42, 7.6, 8.4, 8.9], "RPBE": [0.27, 0.58, 5.9, 7.0, 7.7], "bonds_at_the_saddle": "Ti–Cl 2.88 Å", "log10_prefactor": 12.1}, {"step": "TiCl4* → TiCl4(g)", "times": "3/4", "rev-vdW-DF2": [2.41, 2.41, -7.5, -3.2, -0.2], "r²SCAN+rVV10": [2.46, 2.46, -8.0, -3.6, -0.6], "optB88-vdW": [2.43, 2.43, -7.7, -3.4, -0.4], "RPBE": [0.79, 0.79, 9.8, 11.0, 11.9], "log10_prefactor": 18.0}, {"step": "CH* → C* + H*", "times": "1/3", "rev-vdW-DF2": [0.73, 1.45, -1.3, 1.2, 3.0], "r²SCAN+rVV10": [0.9, 1.58, -2.7, 0.0, 2.0], "optB88-vdW": [0.7, 1.51, -1.9, 0.7, 2.6], "RPBE": [0.94, 1.52, -2.1, 0.6, 2.4], "bonds_at_the_saddle": "C–H 1.68 Å", "log10_prefactor": 14.0}, {"step": "CH* + C* → CHC*", "times": "1/3", "values": "as above"}, {"step": "CHC* + CH* → CHCHC*", "times": "1/3", "rev-vdW-DF2": [-0.64, 0.76, 4.7, 6.1, 7.1], "r²SCAN+rVV10": [-0.58, 0.85, 3.7, 5.3, 6.4], "optB88-vdW": [-0.61, 0.78, 4.5, 6.0, 7.0], "RPBE": [-0.66, 0.73, 5.1, 6.4, 7.4], "bonds_at_the_saddle": "C–C 2.10 Å", "log10_prefactor": 12.8}, {"step": "2 H* → H2*", "times": "2/3", "values": "as above"}, {"step": "H2* → H2(g)", "times": "2/3", "values": "as above"}, {"step": "Ti* → Ti(s)", "times": "1/4", "values": "as above"}, {"step": "5 TiSi(s) → Ti5Si4(s) + Si*", "times": "1/5", "reaction_energy_eV": {"rev-vdW-DF2": 0.77, "r²SCAN+rVV10": 0.93, "optB88-vdW": 0.72, "RPBE": 0.78}}, {"step": "1/2 Ti(s) + Si* → 1/2 TiSi2(s)", "times": "1/2", "values": "as above"}, {"step": "5/6 TiSi2(s) → 1/6 Ti5Si4(s) + Si*", "times": "3/10", "reaction_energy_eV": {"rev-vdW-DF2": 0.4, "r²SCAN+rVV10": 0.43, "optB88-vdW": 0.32, "RPBE": 0.41}}]}, "by_thermodynamics": {"about": "Each reactant's most favourable overall reaction by itself or with the film, whatever its rate, among the calculated solids and this network's gases, by rev-vdW-DF2's free energy at 300 °C.", "TiCpCl3": {"reaction": "19/2 TiSi(s) + TiCpCl3(g) → 19/4 TiSi2(s) + 5 TiC(s) + 3/4 TiCl4(g) + 5/2 H2(g)", "electronic energy, and free energy at 200, 300 and 400 °C with each gas at 1 bar, in eV": {"rev-vdW-DF2": [-2.34, -4.24, -4.49, -4.74], "r²SCAN+rVV10": [-2.04, -3.94, -4.19, -4.45], "optB88-vdW": [-2.19, -4.09, -4.34, -4.6], "RPBE": [-0.49, -2.38, -2.64, -2.89]}, "agreement": "The functionals agree on the sign at 300 °C, where they differ by up to 1.85 eV, or 47% of its mean size."}, "SiH3CH3": {"reaction": "3 TiSi(s) + SiH3CH3(g) → 2 TiSi2(s) + TiC(s) + 3 H2(g)", "electronic energy, and free energy at 200, 300 and 400 °C with each gas at 1 bar, in eV": {"rev-vdW-DF2": [-0.01, -1.32, -1.52, -1.72], "r²SCAN+rVV10": [0.28, -1.02, -1.22, -1.43], "optB88-vdW": [0.23, -1.08, -1.27, -1.48], "RPBE": [0.69, -0.61, -0.81, -1.02]}, "agreement": "The functionals agree on the sign at 300 °C, where they differ by up to 0.71 eV, or 59% of its mean size."}}, "decomposition_in_the_gas": {"method": "Single points in Gaussian bases in our DFT code, on PBE0-D3(BJ) structures, for the single steps that a search with the learned potential OrbMol-v2 found likeliest. Saddles have transition-state theory's rates, and bonds that break without one a ceiling, from rejoining at every collision. The rates are for 10 Pa of the vapour in 100 Pa of N2, and are forward ones alone, so less is lost where the products rejoin. Surfaces, chains and routes of several steps aren't counted, and can be far faster. Against 5 measured rates of silanes' and aluminium alkyls' eliminations at high pressure, the rates were off by a mean factor of 18.1 in ωB97M-V, 19.8 in PBE0-D3(BJ) and 86.0 in r²SCAN-D4. As free-energy barriers, in ωB97M-V, 8 differences between them of over 0.2 eV (0.68 on average) were 29% off, and 100% had the right sign. So ωB97M-V missed our pass mark (tenfold, with differences under 50% off and 85% right in sign). No transition metal's rate was checked, nor the slowing at low pressure. These rates aren't in the simulation.", "TiCpCl3": {"fastest_at_400_°C": "TiCpCl3 → TiCl3 + Cp", "doubts": ["Some of these results are doubtful; see the notes after them."], "log10 of a ceiling on the calculated channels' forward rate per second at 200, 300 and 400 °C": {"ωB97M-V": [-12.3, -6.8, -3.0], "PBE0-D3(BJ)": [-13.6, -7.9, -3.9], "r²SCAN-D4": [-15.0, -9.1, -4.9], "ωB97M(2)": [-17.0, -10.7, -6.3], "CCSD(T)": [-16.8, -10.5, -6.1]}, "notes_on_the_results": {"doubts": ["ωB97M-V's energy of TiCpCl3 → TiCl3 + Cp is 40 kJ/mol below CCSD(T)'s 346 (both electronic), so the main value is unsure."]}}, "SiH3CH3": {"fastest_at_400_°C": "SiH3CH3 → SiHCH3 + H2", "doubts": ["This molecule is one of the check's. At 915 °C and high pressure, ωB97M-V's rate for single molecules is 1.8 times too slow."], "log10 of the calculated channels' forward rate per second at 200, 300 and 400 °C": {"ωB97M-V": [-14.1, -9.2, -5.7], "PBE0-D3(BJ)": [-12.9, -8.2, -4.9], "r²SCAN-D4": [-12.6, -7.9, -4.7], "ωB97M(2)": [-15.1, -10.0, -6.4], "CCSD(T)": [-14.6, -9.5, -6.0]}}}}, "simulated_growth": {"about": "Simulated every 25 °C. Growth is the metal's atoms a nm² in the last cycle, and counts from 0.15. It's unlimited, as in chemical vapour deposition, if it's over 30 or if a dose of the precursor by itself still deposits over a quarter as much after 200 to 1,900 s of it, on the shared steps, which lack any traps or routes that this cycle's add. That deposit may then still be changing, by tenfold or more. What one reactant deposits otherwise is named at about that share, and etching is a net loss of the metal. Such rates assume an endless supply of gas. Self-limited growth needn't be saturated, since the cycle may clear the residues that stop a reactant by itself. A window is where growth is self-limited, the metal's share of the deposit is within 9 at.% of the film's, the precursor doesn't go on depositing with its residues, and no foreign solid is named. One is named only if it's favoured at the end of every dose (in unlimited growth, of the precursor's), among the elements and the incomplete set of compounds, nearly all binary, that were calculated. The face also has to hold over one atom a nm² of each of its foreign elements, even if only in whole ligands, so a solid may be favoured within a window too. Of several, the one that gains most for each of its atoms is named, though another may be more stable. All four functionals put every checked deposition from a halide, a carbonyl or RuO4 too far uphill, by about half of its enthalpy's mean size, so a lack of growth, or etching, may be false even where they agree.", "doubt": "The precursor's carbon has no sink in the model's main runs, so any that stays shuts the face, and limits the growth by assumption. A lack of deposition by the precursor alone, or a window's upper end, is therefore no sign that it's stable. In the other limit, if its carbon can also become graphite with no barrier, which may be too easy, the precursor alone first goes on depositing at 350 °C in rev-vdW-DF2. Only bare C atoms and chains become graphite, so any other fragments can jam the face, and delay that by over 100 K. ", "rev-vdW-DF2": {"outcomes": {"50 °C": "no growth of TiSi, with solid TiC favoured", "75 °C": "no growth of TiSi, with solid SiC favoured", "100 to 150 °C": "no growth of TiSi, with solid C favoured", "175 to 200 °C": "no growth of TiSi, with solid SiC favoured", "225 °C": "no growth of TiSi, with solid C favoured", "250 to 300 °C": "no growth of TiSi, with solid SiC favoured", "325 °C": "no growth of TiSi, with solid C favoured", "350 to 525 °C": "no growth of TiSi, with solid SiC favoured", "550 to 575 °C": "self-limited growth, off the film's composition, with solid C favoured", "600 to 650 °C": "self-limited growth, off the film's composition, with solid SiC favoured"}, "°C": [100, 150, 200, 250, 300, 350, 400], "Ti in a cycle": [0, 0, 0, 0, 0, 0, 0.0092], "Si in a cycle": [0, 0, 0, 0, 0, 0, 0.018], "Ti from the precursor alone, with no sink for its carbon": [0, 0, 0, 0, 0, 0, 0], "Ti from the precursor alone, if its residues can form solids, and its carbon graphite, with no barrier": [0, 0, 0, 0, 0.037, 0.47, 1.5], "C left in broken ligands by its first dose": [0, 0.08, 1.9, 6.8, 8.7, 14, 16], "at_400_°C_where_the_cycles_give_no_growth": {"left_on_each_nm2": {"Si*": 15, "C2*": 3.7, "CHCHCHC*": 0.28, "CHCHC*": 0.2}}}, "r²SCAN+rVV10": {"outcomes": {"50 to 125 °C": "no growth of TiSi, with solid C favoured", "150 to 225 °C": "no growth of TiSi, with solid SiC favoured", "250 to 300 °C": "no growth of TiSi, with solid C favoured", "325 to 625 °C": "no growth of TiSi, with solid SiC favoured", "650 °C": "self-limited growth, off the film's composition, with solid SiC favoured"}, "°C": [100, 150, 200, 250, 300, 350, 400], "Ti in a cycle": [0, 0, 0, 0, 0, 0, 0], "Si in a cycle": [0, 0, 0, 0, 0, 0, 0], "Ti from the precursor alone, with no sink for its carbon": [0, 0, 0, 0, 0.0075, 0, 0], "Ti from the precursor alone, if its residues can form solids, and its carbon graphite, with no barrier": [0, 0, 0, 0, 0, 0.081, 0.84], "C left in broken ligands by its first dose": [0.054, 0.37, 3.9, 6.7, 7.2, 9.2, 14], "at_400_°C_where_the_cycles_give_no_growth": {"left_on_each_nm2": {"Si*": 15, "C2*": 3.0, "CHCHCHC*": 0.87, "CHCHC*": 0.35}, "most_limiting_step": "C2H2* → C2H2(g), in the dose and purge of SiH3CH3. Its barrier on the bare face is 2.73 eV. Made ten times faster both ways, it raises the growth a few cycles later from 0.0017 to 0.0041, the most of 26 tried that pile up no residue. Over the last 20 of 200 more cycles the mean growth is 0.0046 with that haste, and 0.0019 without."}}, "optB88-vdW": {"outcomes": {"50 to 75 °C": "no growth of TiSi, with solid SiC favoured", "100 °C": "no growth of TiSi, with solid C favoured", "125 to 275 °C": "no growth of TiSi, with solid SiC favoured", "300 °C": "no growth of TiSi, with solid C favoured", "325 to 525 °C": "no growth of TiSi, with solid SiC favoured", "550 to 650 °C": "self-limited growth, off the film's composition, with solid SiC favoured"}, "°C": [100, 150, 200, 250, 300, 350, 400], "Ti in a cycle": [0, 0, 0, 0, 0, 0, 0.011], "Si in a cycle": [0, 0, 0, 0, 0, 0.0068, 0.021], "Ti from the precursor alone, with no sink for its carbon": [0, 0, 0, 0, 0.023, 0, 0.0075], "Ti from the precursor alone, if its residues can form solids, and its carbon graphite, with no barrier": [0, 0, 0, 0, 0.023, 0.29, 1.5], "still_changing_in_the_last_cycle": "50 °C", "C left in broken ligands by its first dose": [0, 0.12, 2.3, 6.8, 7.7, 11, 15], "at_400_°C_where_the_cycles_give_no_growth": {"left_on_each_nm2": {"Si*": 14, "C2*": 3.9, "CHCHCHC*": 0.11, "CHCHC*": 0.11}}}, "RPBE": {"outcomes": {"50 to 125 °C": "no growth of TiSi, with solid C favoured", "150 to 250 °C": "no growth of TiSi, with solid SiC favoured", "275 °C": "no growth of TiSi, with solid C favoured", "300 °C": "no growth of TiSi, with solid SiC favoured", "325 to 500 °C": "no growth of TiSi", "525 to 650 °C": "self-limited growth, off the film's composition"}, "°C": [100, 150, 200, 250, 300, 350, 400], "Ti in a cycle": [0, 0, 0, 0, 0, 0.014, 0.022], "Si in a cycle": [0, 0, 0, 0, 0.0097, 0.028, 0.045], "Ti from the precursor alone, with no sink for its carbon": [0, 0, 0, 0, 0, 0.014, 0.0083], "Ti from the precursor alone, if its residues can form solids, and its carbon graphite, with no barrier": [0, 0, 0, 0, 0, 0.018, 0.024], "still_changing_in_the_last_cycle": "100 °C", "C left in broken ligands by its first dose": [0, 0, 0, 0.02, 0.17, 0.34, 0.42], "at_400_°C_where_the_cycles_give_no_growth": {"left_on_each_nm2": {"Si*": 14, "C2*": 0.19}, "most_limiting_step": "TiCl3* + Cl* → TiCl4*, in the dose and purge of TiCpCl3. Its barrier on the bare face is 0.58 eV. Made ten times faster both ways, it raises the growth a few cycles later from 0.022 to 0.079, the most of 27 tried that pile up no residue. Over the last 20 of 200 more cycles the mean growth is 0.079 with that haste, and 0.022 without."}}, "rev-vdW-DF2, if every adsorbate crowds every other": {"50 °C": "no growth of TiSi, with solid TiC favoured", "75 °C": "no growth of TiSi, with solid C favoured", "100 to 150 °C": "no growth of TiSi, with solid SiC favoured", "175 °C": "no growth of TiSi, with solid C favoured", "200 to 300 °C": "no growth of TiSi, with solid SiC favoured", "325 to 400 °C": "no growth of TiSi, with solid C favoured", "425 to 550 °C": "no growth of TiSi", "575 to 650 °C": "no growth of TiSi; the precursor by itself deposits more if its residues can form TiC"}, "rev-vdW-DF2, if a metal atom can join or leave the film with one halogen, as at a kink": {"50 °C": "no growth of TiSi, with solid TiC favoured", "75 °C": "no growth of TiSi, with solid SiC favoured", "100 to 150 °C": "no growth of TiSi, with solid C favoured", "175 to 200 °C": "no growth of TiSi, with solid SiC favoured", "225 to 275 °C": "no growth of TiSi, with solid C favoured", "300 to 525 °C": "no growth of TiSi, with solid SiC favoured", "550 to 575 °C": "self-limited growth, off the film's composition, with solid C favoured", "600 to 650 °C": "self-limited growth, off the film's composition, with solid SiC favoured"}}, "one_simulated_cycle": {"about": "Cycle 3 of rev-vdW-DF2's simulation at 550 °C, on each nm². Only the largest amounts are given.", "doses": [{"dose": "TiCpCl3", "gases_given_off_less_taken_up": {"C2H2(g)": 0.53, "SiCl2(g)": 0.31, "TiCpCl3(g)": -0.22, "H2(g)": 0.027, "TiCl4(g)": 0.012}, "left_after_its_purge": {"Si*": 14, "C2*": 4.1}, "change_in_solids": {"TiSi2(s)": 0.2}}, {"dose": "SiH3CH3", "gases_given_off_less_taken_up": {"H2(g)": 1.8, "SiH3CH3(g)": -0.73, "C2H2(g)": 0.39, "CH3(g)": 0.01}, "left_after_its_purge": {"Si*": 15, "C2*": 4.1}, "change_in_solids": {}}]}, "simulated_window_up_to_400_°C": {"rev-vdW-DF2": "none", "r²SCAN+rVV10": "none", "optB88-vdW": "none", "RPBE": "none", "agreement": "No functional has one.", "rev-vdW-DF2, if every adsorbate crowds every other": "none", "rev-vdW-DF2, if a metal atom can join or leave the film with one halogen, as at a kink": "none"}}